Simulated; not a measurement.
{"formula": "SrTiGe2O7", "space_group": "C2", "property": "Bader charges", "method": {"name": "r²SCAN, with Bader's analysis of the density", "program": "our DFT code", "known_error": "In our tests on over 100 crystals, our DFT code's and VASP's mean charges of an element differed by 0.01 e in the median, and by about 0.3 e at most, in perchlorates, where our DFT code's match a calculation with all the electrons."}, "notes": ["Sites are numbered by element in the order of the structure's list, and are given only where an element's atoms differ by 0.05 e or more.", "A Bader charge is not an oxidation state: in a salt it's usually smaller, and in an alloy it also counts how the atoms share the space.", "Our own script averages the atoms' charges, and gives any maximum of the density on a bond between two like atoms of a non-metal or metalloid to those atoms.", "The remaining notes are on the crystal's structure and ground state.", "In a wide-gap oxide of Ti, V, Nb, Ta, Mo or W, the gap in r²SCAN is typically 0 to 15% below the measured edge of absorption, by our tests."], "structure": {"cell": {"a": 7.033, "b": 8.495, "c": 4.776, "beta": 98.83}, "sites": [["Sr", "2a", 0, 0, 0], ["Ti", "2a", 0, 0.5842, 0], ["Ge", "4c", 0.2214, 0.2637, 0.4328], ["O", "2b", 0, 0.1758, 0.5], ["O", "4c", 0.1222, 0.7705, 0.2539], ["O", "4c", 0.166, 0.4348, 0.2293], ["O", "4c", 0.2027, 0.6168, 0.7837]], "relaxed_in": "r²SCAN", "starting_structure": "a calculated one from the Alexandria database"}, "values": {"mean_charges_e": {"Sr": 1.65, "Ti": 2.41, "Ge": 2.48, "O": -1.29}, "charges_of_unlike_sites_e": {"O1": -1.34, "O2": -1.31, "O3": -1.27, "O4": -1.26}, "mean_basin_volumes_Å3": {"Sr": 16.1, "Ti": 7.1, "Ge": 7.8, "O": 14.6}}, "ground_state": {"method": "r²SCAN", "program": "our DFT code", "energy_above_hull_meV_per_atom": 56, "magnetic_order": "none"}, "run_times": {"this_property": ["Our DFT code, r²SCAN single point with Bader charges (11 atoms, 288 k-points): 27 s on 4 vCPUs (AMD EPYC)."]}}